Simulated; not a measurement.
{"series": "F on the dangling bonds in a stack of SiO₂ on the polar faces of 4H-SiC (model 2)", "what_changes": "the site", "about": "These values are gathered from the members' own records, and the series may have further members that aren't given here. A pair of members is compared in the methods that have both. The methods disagree on it if two put it in opposite orders, each by more than any stated margin, and it's otherwise too close to tell if one is within that margin. Signs are counted likewise. A percentage is null where the mean size is within the margin. Agreement between methods doesn't show that they're right.", "quantities": [{"quantity": "the binding energy against the free atoms or radicals, in eV, with the Fermi level at mid-gap in 4H-SiC", "methods_and_checks": ["Plane-wave PAW DFT, with waves that fade out about a cutoff of 510 eV and end at 561, the one k-point (¼, ¼, ¼) and 0.01 eV of Gaussian smearing. The meta-GGA r²SCAN and the screened hybrid HSE06 each relaxed all the atoms, at a fixed lattice. The learned potential PET-MAD proposed the forms. Each defect is in its lowest held charge, and a group such as OH is whole unless a note says otherwise. A layer's band edges are calculated apart, in the same functional on a k-mesh, and lined up by the potential at its inner atoms. They are the bulk material's, and lack a thin layer's confinement, though a monolayer's are those of the lone sheet. A crystal's have r²SCAN's shift from spin–orbit coupling, which nothing else has, and a glass's lie in the tails of its bands. Against 10 measured activation energies of H₂'s reaction with dangling bonds and of the H's loss, with zero-point terms, HSE06 was 0.35 eV off on average (16% of their size). That missed our marks, but beat predicting no change between like cases. The others' mean misses were: HISS 0.36 eV (17%), r²SCAN 0.39 eV (18%). At the Si and Ge of a channel, its barriers counted from H₂ in the gas were on average 0.33 eV too low (21%), and its energies to free an H atom 0.48 eV too high (18%). Some of the measured barriers count from H₂ dissolved in the oxide, which could move that first error by 0.1 eV (6%) either way. Those are all in Si, SiGe, SiC or SiO₂, and no other material's, passivant's or step's energy was checked. r²SCAN's anharmonic X–H stretches were on average 2.6% from 12 measured ones, some of them on free surfaces. That failed our check, as it did no better between like cases than predicting no change. Against 10 measured levels of dangling bonds at Si and SiC under SiO₂, HSE06 was 0.58 eV off on average (28% of the gap). That failed our check, as it did no better between like cases than predicting no change. On Si its +1/0 levels were on average 0.31 eV too low (28%), and its 0/−1 levels 0.13 eV too high (12%). On SiC those of a C adatom over a second-layer C, which may not be the measured centre, were 2.01 eV too high (62%). On the hollow site, which was tried afterwards, its +1/0 level was 0.43 eV too low (13%), and its 0/−1 level 0.92 eV too high (28%). Against 46 measured levels of main-group defects in bulk crystals, placed in the middle of such stacks' channels, HSE06 gave a value for 43, and was 0.13 eV off on average (7% of the gap). That missed our marks, but beat predicting no change between like cases. Against 24 measured levels of transition metals placed likewise, HSE06 was 0.18 eV off on average (13% of the gap). That passed our check. Against 9 measured levels in insulators, which are less surely assigned, HSE06 gave a value for 7, and was 0.54 eV off on average (8% of the insulator's calculated gap), mostly too low. That missed our marks, but beat predicting no change between like cases. Against 36 measured valence offsets at insulators, HSE06 was 0.73 eV off on average (36% of their size), mostly too low. That missed our marks, but beat predicting no change between like cases. HSE06's isotropic hyperfine couplings were a median of 22% from 9 measured ones. That missed our marks, but beat predicting no change between like cases. For SiO₂ on the polar faces of 4H-SiC (model 2), the HSE06 barrier for holes from 4H-SiC into amorphous SiO₂, at its (0001) face, is 0.59 eV (21%) under the median of 4 laboratories' measurements, which span 1.1 eV. For SiO₂ on the polar faces of 4H-SiC (model 2), the HSE06 barrier for electrons from the valence edge of 4H-SiC into amorphous SiO₂, at its (0001) face, is 0.77 eV (13%) under one laboratory's measurement. On SiO₂ on the polar faces of 4H-SiC (model 2): The disorder of so small a cell leaves a built-in field of about 0.6 V/nm in the film, in HSE06, which shifts its levels with depth."], "members": [{"member": "a dangling bond on C, backed by three Si (a C adatom over a second-layer C), at H182, 0.4 Å into the amorphous SiO₂ from interface 1, the Si face, (0001), of 4H-SiC under SiO₂", "note": "At mid-gap HSE06 has the charge +1 when bare, and 0 with the passivant. The stack was built round an H atom at this site, so a larger passivant may have less room than one that was there as the insulator grew.", "HSE06": 3.82, "HISS": 3.73, "r²SCAN": 4.05}, {"member": "a dangling bond on C, backed by three Si, at H185, 1.0 Å into the 4H-SiC from interface 2, the C face, (000-1), of 4H-SiC under SiO₂", "note": "The stack was built round an H atom at this site, so a larger passivant may have less room than one that was there as the insulator grew.", "HSE06": 3.47, "HISS": 3.49, "r²SCAN": 3.47}, {"member": "a dangling bond on C, backed by three Si, at H186, 0.9 Å into the 4H-SiC from interface 2, the C face, (000-1), of 4H-SiC under SiO₂", "note": "The stack was built round an H atom at this site, so a larger passivant may have less room than one that was there as the insulator grew.", "HSE06": 3.52, "HISS": 3.51, "r²SCAN": 3.6}, {"member": "a dangling bond on Si, backed by three C, at H183, 0.8 Å into the 4H-SiC from interface 1, the Si face, (0001), of 4H-SiC under SiO₂", "note": "At mid-gap HSE06 has the charge +1 when bare, and 0 with the passivant. The stack was built round an H atom at this site, so a larger passivant may have less room than one that was there as the insulator grew.", "HSE06": 5.8, "HISS": 5.93, "r²SCAN": 6.22}], "agreement": {"margin": 0.05, "all methods": {"on_each_member's_sign": {"agree": 4, "disagree": 0}, "on_each_pair's_order": {"agree": 5, "disagree": 0, "too_close_to_tell": 1}}, "HISS against HSE06": {"on_each_member's_sign": {"agree": 4, "disagree": 0}, "on_each_pair's_order": {"agree": 5, "disagree": 0, "too_close_to_tell": 1}, "mean_difference": 0.0125, "mean_absolute_difference_as_percent_of_the_mean_size": 1.5, "mean_absolute_difference_in_changes_between_members_as_percent_of_their_mean_size": 9.5}, "r²SCAN against HSE06": {"on_each_member's_sign": {"agree": 4, "disagree": 0}, "on_each_pair's_order": {"agree": 5, "disagree": 0, "too_close_to_tell": 1}, "mean_difference": 0.182, "mean_absolute_difference_as_percent_of_the_mean_size": 4.4, "mean_absolute_difference_in_changes_between_members_as_percent_of_their_mean_size": 19.3}}}, {"quantity": "the energy that passivation takes up, in eV, with atoms exchanged with their elements and the Fermi level at mid-gap in 4H-SiC", "methods_and_checks": ["Plane-wave PAW DFT, with waves that fade out about a cutoff of 510 eV and end at 561, the one k-point (¼, ¼, ¼) and 0.01 eV of Gaussian smearing. The meta-GGA r²SCAN and the screened hybrid HSE06 each relaxed all the atoms, at a fixed lattice. The learned potential PET-MAD proposed the forms. Each defect is in its lowest held charge, and a group such as OH is whole unless a note says otherwise. A layer's band edges are calculated apart, in the same functional on a k-mesh, and lined up by the potential at its inner atoms. They are the bulk material's, and lack a thin layer's confinement, though a monolayer's are those of the lone sheet. A crystal's have r²SCAN's shift from spin–orbit coupling, which nothing else has, and a glass's lie in the tails of its bands. Against 10 measured activation energies of H₂'s reaction with dangling bonds and of the H's loss, with zero-point terms, HSE06 was 0.35 eV off on average (16% of their size). That missed our marks, but beat predicting no change between like cases. The others' mean misses were: HISS 0.36 eV (17%), r²SCAN 0.39 eV (18%). At the Si and Ge of a channel, its barriers counted from H₂ in the gas were on average 0.33 eV too low (21%), and its energies to free an H atom 0.48 eV too high (18%). Some of the measured barriers count from H₂ dissolved in the oxide, which could move that first error by 0.1 eV (6%) either way. Those are all in Si, SiGe, SiC or SiO₂, and no other material's, passivant's or step's energy was checked. r²SCAN's anharmonic X–H stretches were on average 2.6% from 12 measured ones, some of them on free surfaces. That failed our check, as it did no better between like cases than predicting no change. Against 10 measured levels of dangling bonds at Si and SiC under SiO₂, HSE06 was 0.58 eV off on average (28% of the gap). That failed our check, as it did no better between like cases than predicting no change. On Si its +1/0 levels were on average 0.31 eV too low (28%), and its 0/−1 levels 0.13 eV too high (12%). On SiC those of a C adatom over a second-layer C, which may not be the measured centre, were 2.01 eV too high (62%). On the hollow site, which was tried afterwards, its +1/0 level was 0.43 eV too low (13%), and its 0/−1 level 0.92 eV too high (28%). Against 46 measured levels of main-group defects in bulk crystals, placed in the middle of such stacks' channels, HSE06 gave a value for 43, and was 0.13 eV off on average (7% of the gap). That missed our marks, but beat predicting no change between like cases. Against 24 measured levels of transition metals placed likewise, HSE06 was 0.18 eV off on average (13% of the gap). That passed our check. Against 9 measured levels in insulators, which are less surely assigned, HSE06 gave a value for 7, and was 0.54 eV off on average (8% of the insulator's calculated gap), mostly too low. That missed our marks, but beat predicting no change between like cases. Against 36 measured valence offsets at insulators, HSE06 was 0.73 eV off on average (36% of their size), mostly too low. That missed our marks, but beat predicting no change between like cases. HSE06's isotropic hyperfine couplings were a median of 22% from 9 measured ones. That missed our marks, but beat predicting no change between like cases. For SiO₂ on the polar faces of 4H-SiC (model 2), the HSE06 barrier for holes from 4H-SiC into amorphous SiO₂, at its (0001) face, is 0.59 eV (21%) under the median of 4 laboratories' measurements, which span 1.1 eV. For SiO₂ on the polar faces of 4H-SiC (model 2), the HSE06 barrier for electrons from the valence edge of 4H-SiC into amorphous SiO₂, at its (0001) face, is 0.77 eV (13%) under one laboratory's measurement. On SiO₂ on the polar faces of 4H-SiC (model 2): The disorder of so small a cell leaves a built-in field of about 0.6 V/nm in the film, in HSE06, which shifts its levels with depth."], "members": [{"member": "a dangling bond on C, backed by three Si (a C adatom over a second-layer C), at H182, 0.4 Å into the amorphous SiO₂ from interface 1, the Si face, (0001), of 4H-SiC under SiO₂", "note": "At mid-gap HSE06 has the charge +1 when bare, and 0 with the passivant. The stack was built round an H atom at this site, so a larger passivant may have less room than one that was there as the insulator grew.", "HSE06": -3.04, "HISS": -3.08, "r²SCAN": -3.19}, {"member": "a dangling bond on C, backed by three Si, at H185, 1.0 Å into the 4H-SiC from interface 2, the C face, (000-1), of 4H-SiC under SiO₂", "note": "The stack was built round an H atom at this site, so a larger passivant may have less room than one that was there as the insulator grew.", "HSE06": -2.69, "HISS": -2.84, "r²SCAN": -2.61}, {"member": "a dangling bond on C, backed by three Si, at H186, 0.9 Å into the 4H-SiC from interface 2, the C face, (000-1), of 4H-SiC under SiO₂", "note": "The stack was built round an H atom at this site, so a larger passivant may have less room than one that was there as the insulator grew.", "HSE06": -2.74, "HISS": -2.86, "r²SCAN": -2.75}, {"member": "a dangling bond on Si, backed by three C, at H183, 0.8 Å into the 4H-SiC from interface 1, the Si face, (0001), of 4H-SiC under SiO₂", "note": "At mid-gap HSE06 has the charge +1 when bare, and 0 with the passivant. The stack was built round an H atom at this site, so a larger passivant may have less room than one that was there as the insulator grew.", "HSE06": -5.03, "HISS": -5.28, "r²SCAN": -5.36}], "agreement": {"margin": 0.05, "all methods": {"on_each_member's_sign": {"agree": 4, "disagree": 0}, "on_each_pair's_order": {"agree": 5, "disagree": 0, "too_close_to_tell": 1}}, "HISS against HSE06": {"on_each_member's_sign": {"agree": 4, "disagree": 0}, "on_each_pair's_order": {"agree": 5, "disagree": 0, "too_close_to_tell": 1}, "mean_difference": -0.14, "mean_absolute_difference_as_percent_of_the_mean_size": 4.1, "mean_absolute_difference_in_changes_between_members_as_percent_of_their_mean_size": 9.0}, "r²SCAN against HSE06": {"on_each_member's_sign": {"agree": 4, "disagree": 0}, "on_each_pair's_order": {"agree": 5, "disagree": 0, "too_close_to_tell": 1}, "mean_difference": -0.102, "mean_absolute_difference_as_percent_of_the_mean_size": 4.2, "mean_absolute_difference_in_changes_between_members_as_percent_of_their_mean_size": 18.7}}}]}